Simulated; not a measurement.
{"property": "core-level binding energies and their shifts (XPS)", "surface": "Ir(111), with a quarter layer of O in fcc hollows (2×2)", "species": "SOCl2 (thionyl chloride), adsorbed whole. Its S is bonded to 1 Ir of the surface.", "structure_from": "r²SCAN+rVV10 in our DFT code relaxed it, after a search with a learned potential. It's the lowest structure found in which the adsorbate stays whole, but the search also met a lower product of a reaction. In that functional it lies at -1.41 eV from the clean slab and the free adsorbate.", "series": ["Core levels after adsorption of chlorinating gases on Ir(111), with a quarter layer of O in fcc hollows (2×2), changing the gas", "Core levels after adsorption of compounds of S on Ir(111), with a quarter layer of O in fcc hollows (2×2), changing the ligands"], "slab": "The slab was cut from the bulk crystal, with 4 atomic layers. The lowest 2 are held at the bulk's places. Here its cell has 64 Ir, 5 O, S and 2 Cl in all, on 1.02 nm², which makes 0.98 of the added species per nm².", "definition": "A binding energy is the energy that takes one electron out of that atom's core shell, with the other electrons relaxed and the nuclei held, as in the main line of an X-ray photoelectron spectrum (XPS). It counts from the Fermi level. For a shift from a gas, the clean face's work function is added. A shift is this line less the other, so that a positive one is a higher binding energy. Its initial-state part is the change in the depth of the shell's Kohn–Sham level without a hole, and its final-state part is the rest, which is negative where the hole is better screened. Satellites, multiplets and vibrations are left out.", "method": "Plane-wave PAW DFT in VASP 6.6.1, in r²SCAN, RPBE and PBEsol, all on that one structure, with a cutoff of 450 eV, real-space projectors, Gaussian smearing of 0.15 eV, a shifted 3×3 mesh, and the Coulomb kernel cut off across the vacuum. The PAW files are Ir, O, S_GW and Cl_GW. Each energy is the difference of two self-consistent total energies, with and without the hole (ΔSCF). The hole is spherical and has no spin, and the rest of the core is frozen. The runs have no spin. The electron goes to the Fermi level. Our own classical correction, for a charge and its mirror image with the calculated dipole, takes out the repulsion of the hole's periodic images. Charges are Bader's, from critic2, and count the hole's own. They're only a rough guide to a shift, since a hole makes its atom's basin swell, and the border between two atoms of one element moves easily. So a species' gain of Bader electrons overstates what the hole draws from the slab, most of all where its atom is bonded to the surface. A bond here is a distance within about 0.4 Å of the sum of two covalent radii.", "scale": "The calculation gives only differences, so each functional is made to match one measured line of each element, which no shift depends on: S 2p3/2 at 170.2 eV in H2S gas (as given by Jolly, 1980); Cl 2p3/2 at 207.39 eV in HCl gas (as given by Beach, 1985); O 1s at 539.9 eV in H2O gas (as given by Ozaki et al., 2016); Ir 4f7/2 at 60.8 eV from the Fermi level in iridium (as given by the X-Ray Data Booklet).", "known_errors": "Our lab check was on faces of metals, clean and with atoms or small molecules. r²SCAN missed 19 measured shifts of the substrate's own top atoms by 0.07 eV on average, or 20% of their mean size (RPBE by 0.06 eV and PBEsol by 0.06 eV), and by 0.1 at most, and had the right sign in 15 of the 15 of 0.2 eV or more. It missed 34 binding energies by 0.20 eV on average, or 0.05% (RPBE by 0.26 eV and PBEsol by 0.27 eV), and by 0.7 at most. In a change of those from one species or surface to another it missed by 0.29 eV, or 23% of the changes' mean size. That met our own marks. On the molecules by which we chose the PAW files, r²SCAN's shifts differed on average from those of all-electron PySCF, whose whole core relaxes, by 0.29 eV for S (6%; 6 molecules; 0.05 eV in the final-state part alone), 0.09 eV for Cl (3%; 7 molecules; 0.03 eV in the final-state part alone) and 0.03 eV for O (2%; 8 molecules; 0.05 eV in the final-state part alone). No all-electron calculation has tested the frozen core of Ir. In tests on Al, Cu or Ru, a line moved by 0.02 eV on average and 0.07 at most with the holes twice as far apart, at the same coverage (6 holes, in PBEsol); by 0.01 eV on average and 0.02 at most with a finer k-mesh (6 holes, in PBEsol); by 0.04 eV on average and 0.14 at most with a cutoff of 600 eV and exact projectors (6 holes, in r²SCAN). At the top of a tall species the holes' distance moved one by 0.11 eV. No thicker slab of a metal was tested. No shift of a surface species from a free molecule was checked against measurements, and such a one also has the error of the face's vacuum level. The lines are for this coverage, and include the field of the species in the other cells. In three PBEsol tests outside metals, a quarter of the coverage moved a line by 0.14 to 0.37 eV, or 14 to 27% of the species' change to the vacuum level. A line also depends on its structure: bonds 0.02 Å shorter moved one molecule's Hf 4f by 0.22 eV.", "substrate": {"about": "Its own lines are of a hole in a supercell of 64 atoms of the bulk crystal, at the slab's calculated lattice. The scales' crystals have lattices of their own, so even a pure metal's line can differ a little from the one that sets its scale.", "binding_energy_eV": {"Ir 4f7/2": {"r²SCAN": 60.81, "RPBE": 60.81, "PBEsol": 60.81}}, "clean_face's_work_function_eV": {"r²SCAN": 5.71, "RPBE": 5.47, "PBEsol": 5.73}, "work_function_with_the_species_in_r²SCAN_eV": 5.85}, "lines": [{"line": "S 2p3/2", "atom": "S1", "which_is": "S in SOCl2, bonded to O and 2 Cl, and to Ir of the surface", "atoms_like_it_with_itself": 1, "bond_lengths_ang": {"O": [1.44], "Cl": [2.1, 2.11], "surface Ir": [2.18]}, "height_over_the_clean_face's_outermost_heavy_atom_ang": 1.1, "binding_energy_eV": {"r²SCAN": 165.78, "RPBE": 165.6, "PBEsol": 165.61}, "shifts": [{"from": "free SOCl2's S bonded to O and 2 Cl", "eV": {"r²SCAN": -2.9, "RPBE": -3.01, "PBEsol": -2.82}, "initial-state_part_in_r²SCAN_eV": 0.76, "final-state_part_in_r²SCAN_eV": -3.66}], "in_r²SCAN": {"bader_charge_without_and_with_the_hole_e": [1.59, 1.13], "species'_gain_of_bader_electrons_with_the_hole": 1.04, "correction_for_the_hole's_images_already_included_eV": 0.0}}, {"line": "Cl 2p3/2", "atom": "Cl2", "which_is": "Cl in SOCl2, bonded to S", "atoms_like_it_with_itself": 2, "bond_lengths_ang": {"S": [2.1]}, "height_over_the_clean_face's_outermost_heavy_atom_ang": 2.0, "binding_energy_eV": {"r²SCAN": 197.91, "RPBE": 197.92, "PBEsol": 197.96}, "shifts": [{"from": "free SOCl2's Cl bonded to S", "eV": {"r²SCAN": -2.81, "RPBE": -2.94, "PBEsol": -2.73}, "initial-state_part_in_r²SCAN_eV": 0.18, "final-state_part_in_r²SCAN_eV": -2.99}], "in_r²SCAN": {"bader_charge_without_and_with_the_hole_e": [-0.24, 0.12], "species'_gain_of_bader_electrons_with_the_hole": 0.77, "correction_for_the_hole's_images_already_included_eV": -0.01}}, {"line": "O 1s", "atom": "O3", "which_is": "O in SOCl2, bonded to S", "atoms_like_it_with_itself": 1, "bond_lengths_ang": {"S": [1.44]}, "height_over_the_clean_face's_outermost_heavy_atom_ang": 1.8, "binding_energy_eV": {"r²SCAN": 530.78, "RPBE": 530.74, "PBEsol": 530.84}, "shifts": [{"from": "free SOCl2's O bonded to S", "eV": {"r²SCAN": -2.65, "RPBE": -2.81, "PBEsol": -2.63}, "initial-state_part_in_r²SCAN_eV": -0.02, "final-state_part_in_r²SCAN_eV": -2.63}], "in_r²SCAN": {"bader_charge_without_and_with_the_hole_e": [-1.18, -0.75], "species'_gain_of_bader_electrons_with_the_hole": 0.74, "correction_for_the_hole's_images_already_included_eV": -0.02}}, {"line": "Ir 4f7/2", "atom": "Ir4", "which_is": "surface Ir bonded to 9 Ir, and to S of the species", "atoms_like_it_with_itself": 1, "bond_lengths_ang": {"Ir": "2.73 to 2.86", "species S": [2.18]}, "height_over_the_clean_face's_outermost_heavy_atom_ang": -1.0, "binding_energy_eV": {"r²SCAN": 60.63, "RPBE": 60.61, "PBEsol": 60.61}, "shifts": [{"from": "the substrate's own line", "eV": {"r²SCAN": -0.18, "RPBE": -0.2, "PBEsol": -0.2}, "initial-state_part_in_r²SCAN_eV": -0.39, "final-state_part_in_r²SCAN_eV": 0.21}], "in_r²SCAN": {"bader_charge_without_and_with_the_hole_e": [-0.03, -0.18], "correction_for_the_hole's_images_already_included_eV": 0.0}}], "agreement_of_the_functionals": {"shifts_whose_sign_they_agree_on": 4, "shifts_whose_sign_they_disagree_on": 0, "their_mean_span": "0.15 eV, or 7% of the shifts' mean size"}, "clean_face's_top_atoms'_binding_energies_in_r²SCAN_eV": ["O bonded to 3 Ir, 0.0 Å deep: 530.22", "Ir bonded to O and 9 Ir, 1.2 Å deep: 60.71", "Ir bonded to 9 Ir, 1.3 Å deep: 60.08", "Ir bonded to 12 Ir, 3.4 Å deep: 60.88"], "structure": {"about": "In Å, with z along the outward normal. The atoms with lines are numbered, and the rest of the species and the slab's nearest atoms follow.", "cell_ang": [[10.844, 0.0, 0.0], [-5.422, 9.391, 0.0], [0.0, 0.0, 20.0]], "atoms": ["S1 0.00 0.00 0.00", "Cl2 -1.72 -0.82 0.89", "O3 1.11 -0.64 0.66", "Ir4 -0.11 0.06 -2.18", "Cl -0.16 1.90 0.89", "Ir -1.53 -2.26 -2.35", "Ir -2.84 -0.01 -2.34", "Ir 1.31 -2.26 -2.35", "Ir -1.41 2.46 -2.34", "Ir 2.61 0.00 -2.35", "Ir 1.19 2.46 -2.35", "Ir -0.11 -1.49 -4.57", "Ir 1.23 0.84 -4.57", "Ir -1.46 0.84 -4.58", "O 2.61 1.64 -1.15", "O -0.11 -3.08 -1.15", "O -2.84 1.64 -1.16"]}, "run_times": ["the ground state of a slab in VASP, in PBEsol and then RPBE and then r²SCAN (72 atoms): 2,007 s on 16 vCPUs (Intel Xeon).", "a core hole of a slab in VASP, in PBEsol and then RPBE and then r²SCAN, 4 runs (72 atoms): 1,959 to 2,510 s each on 16 vCPUs (AMD EPYC, Intel Xeon)."]}